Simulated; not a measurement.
{"formula": "MnPd2Te6", "space_group": "C2/m", "property": "band gap", "method": {"name": "HSE06, without phonons or spin–orbit coupling", "program": "dft", "known_error": "In our tests HSE06 left no gap in two magnets that are measured to have one of about 1 eV or more."}, "notes": ["The calculation keeps the crystal's symmetry, so it could miss a gap that needs orbitals or charges to order, or atoms to pair.", "The remaining notes are on the crystal's structure and ground state.", "r²SCAN+rVV10 can give a metal moments that are too large, or that the real one lacks, and can choose the wrong order."], "caution": "The crystal's structure or ground state is in some doubt; see the notes after the results.", "structure": {"cell": {"a": 12.014, "b": 3.979, "c": 11.079, "beta": 115}, "sites": [["Mn", "2a", 0, 0, 0], ["Pd", "4i", 0.3344, 0, 0.6681], ["Te", "4i", 0.0015, 0, 0.7567], ["Te", "4i", 0.3302, 0, 0.9093], ["Te", "4i", 0.3306, 0, 0.4252]], "relaxed_in": "r²SCAN+rVV10", "starting_structure": "a calculated one from the Alexandria database"}, "values": {"band_gap_eV": 0.0}, "ground_state": {"method": "r²SCAN+rVV10", "program": "dft", "energy_above_hull_meV_per_atom": 55, "band_gap_eV": 0.0, "band_gap_with_spin_orbit_eV": 0.0, "magnetic_order": "ferromagnetic", "kind_of_order_is_decided_in_this_method": false}, "notes_on_the_results": {"notes": ["Neither spin has a gap at the Fermi level in HSE06.", "The remaining notes are on the crystal's structure and ground state.", "The magnetic order is undecided, since the lowest states are too close to rank with confidence."]}, "run_times": {"this_property": ["HSE06 single point with band energies (9 atoms, 100 k-points, bands at 7 k-points, spin-polarised): 99 s on 16 vCPUs (AMD EPYC).", "HSE06 single point with band energies (9 atoms, 100 k-points, bands at 7 k-points, spin-polarised): 64 s on 32 vCPUs (AMD EPYC).", "PBEsol+U single point, 2 runs (9 atoms, 15 k-points, spin-polarised): 6 to 7 s each on 4 vCPUs (AMD EPYC).", "PBEsol+U search for the lowest filling of the orbitals (9 atoms, 15 k-points, spin-polarised, light settings): 7 s on 4 vCPUs (AMD EPYC).", "Together these used 62 vCPU-minutes."]}}